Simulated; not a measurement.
{"formula": "ZnSO4", "space_group": "Pnma", "property": "point defect", "of": {"defect": "interstitial H"}, "method": {"name": "r²SCAN supercell at one k-point, searched from several starting structures in PBEsol, corrected for its size, and set against HSE06's band edges", "program": "VASP 6.6.1, with our DFT code for the band edges and the permittivity, and pydefect 0.10.1 for the correction"}, "notes": ["Only its likeliest places were calculated, so a lower one may have been missed. Only the nearest neighbours are listed, so longer bonds may be left out. HSE06 often makes so wide a gap too narrow, by a few tenths of an eV or, in the widest, by over 2 eV, so levels may lie further from one edge or both than is given, and one just inside the true gap may be missed. The edges' error also passes into the formation energies of charged states, and of those with a shallow or localised carrier.", "The remaining notes are on the crystal's structure and ground state.", "The gap in r²SCAN is typically 20 to 30% too narrow, by our tests."], "caution": "Some of these results are doubtful; see the notes after them.", "structure": {"cell": {"a": 8.615, "b": 6.678, "c": 4.763}, "sites": [["Zn", "4a", 0, 0, 0], ["S", "4c", 0.1785, 0.25, 0.4709], ["O", "4c", 0.1261, 0.25, 0.7676], ["O", "4c", 0.353, 0.25, 0.453], ["O", "8d", 0.125, 0.0663, 0.3331]], "relaxed_in": "r²SCAN", "starting_structure": "a measured one from the Crystallography Open Database"}, "values": {"host_band_gap_eV": 6.23, "stable_charges": null, "transition_levels": [{"charges": "+1/0", "above_valence_band_eV": null, "below_conduction_band_eV": null}, {"charges": "0/-1", "above_valence_band_eV": null, "below_conduction_band_eV": null}], "formation_energy_with_fermi_level_at_valence_band_top_eV": {"+1": -2.21, "0": null, "-1": 6.89}, "formation_energy_with_fermi_level_in_mid_gap_eV": null, "growth_for_these_energies": {"favours_the_defect": "most", "chemical_potentials_from_elements_at_0_K_eV": {"H": -0.8}, "in_equilibrium_with": ["solid ZnS from the Materials Project", "solid ZnSO₄·H₂O from the Materials Project"]}, "unpaired_electrons": {"+1": 0, "0": 1, "-1": 0}}, "ground_state": {"method": "r²SCAN", "program": "our DFT code", "energy_above_hull_meV_per_atom": 0, "magnetic_order": "none"}, "notes_on_the_results": {"notes": ["By its imaginary polar vibration the perfect crystal would distort at 0 K, and these numbers are for the undistorted form.", "Charges from +1 to −1 were calculated, in a supercell of 96 atoms whose images lie 10.9 Å apart. There, at one mean-value k-point, away from Γ, VASP relaxed eleven defect structures with PBEsol, and then, with r²SCAN, the best at each charge that the defect held. A relaxation stops, often at its first step in the second functional, once it is predicted to gain under 4 meV more in the first or 8 meV in the second, and that gain is counted. One that runs out of steps may have up to 50 meV left. The size correction (after Kumagai and Oba) uses a static permittivity taken as 9 to 59 by axis. In our DFT code's perturbation theory with r²SCAN a polar vibration is imaginary, at 43i cm⁻¹, so the crystal has no static permittivity of its own, and that vibration is taken as real and very soft.", "Aligned by the mean electrostatic potential, HSE06's valence-band top lies 0.92 eV below r²SCAN's, and its conduction-band bottom 0.50 eV above r²SCAN's, whose gap is 4.81 eV with the supercell's settings. Unless it is said below, a deep level stays put while those edges move, so its depth changes by that edge's shift.", "The charges' crossing (+1/−1) lies 4.55 eV above the valence-band top.", "At a charge of +1, it has 1 O at 1.04 Å. At a charge of −1, it has 1 S at 1.36 Å. At a charge of 0 the defect has the localised electron. 27% of its orbital is on one S, with 59% in all on four O nearby. The S's 4 bonds to O, of 1.44 to 1.56 Å, lengthen by between 0.02 and 0.69 Å. At one O, the angle between its two bonds closes from 105° to 90°.", "From H₂ gas at 1000 K and 1 bar, whatever else that would form, H⁺ costs −2.30 eV with the Fermi level at the valence-band top.", "The following capture's numbers are only for information, and aren't settled, since the energy of one of its two charges isn't. At a charge of 0 the defect can capture a hole from the valence-band top, which frees 4.04 eV. The atoms then move, by 5.9 amu^½ Å in mass-weighted distance, and give 3.04 eV to phonons, so the emission peaks at 1.00 eV. Of that relaxation, 0.53 eV is the correction for the cell's size, mostly for the ions' polarisation beyond it. The motion and its forces are only those within the cell. By the forces that set off that motion, the phonons' mean energy is 43 meV, and so the Huang–Rhys factor is 70. That makes the band 0.85 eV wide at half its height in the cold, and 1.03 eV at 300 K. The two states' parabolas cross 0.08 eV up, which is the classical barrier to capture without light. Any error in HSE06's gap passes into these energies.", "At a charge of 0 the electron is loosely trapped. In our tests such ones came out up to 1.1 eV deeper than in HSE06, so that charge's energy and levels aren't settled. That charge may be the lowest in mid-gap, so the energy there isn't settled.", "These numbers aren't settled, and are only for information. The charges that came out stable are +1, 0 and −1. With the Fermi level at the valence-band top, the formation energy came out at 1.83 eV at a charge of 0. A localised carrier's energy is from an orbital of the distorted cell without it, and moves with its band edge from r²SCAN to HSE06. Counted from the valence-band top, the runs put the level (+1/0) at 4.04 eV and the level (0/−1) at 5.06 eV. In mid-gap the formation energy came out at 0.90 eV.", "H₂ and O₂ are taken as no richer than at 1000 K and 1 bar, and all else is at 0 K. Steam and hydrogen's other gaseous compounds are counted only as solids at 0 K, so in a crystal that hydrogen reduces easily the true formation energy is higher. With the Fermi level less than 2.21 eV above the valence-band top its energy is below zero, so it would form until it had pushed the Fermi level back.", "Another form of this crystal is 2 meV per atom lower, so this one may be unstable to a distortion that this supercell can't hold."], "on_the_method": {"known_error": "This sort of defect wasn't checked systematically, but donors' levels deeper than 0.1 eV were 0.4 eV from measured ones on average, and anion vacancies' 0.6 eV; formation energies were 0.5 eV off for Schottky and Frenkel pairs, nearly all in halides, and a like calculation of neutral oxygen vacancies was 0.8 eV off."}}, "run_times": {"this_property": ["Our DFT code, r²SCAN single point (24 atoms, 36 k-points): 9 s on 4 vCPUs (Intel Xeon 6975P-C).", "Our DFT code, HSE06 single point (24 atoms, 24 k-points): 26 s on 16 vCPUs (AMD EPYC).", "Our DFT code, r²SCAN single point with band energies (24 atoms, 90 k-points, bands at 4 k-points): 14 s on 4 vCPUs (Intel Xeon).", "Our DFT code, r²SCAN DFPT Γ-point phonons, permittivity and Born charges with their ground state (24 atoms, 36 k-points, further k-points of its own for the field's response): 46 s on 16 vCPUs (AMD EPYC).", "pydefect, finite-size charge corrections, 14 runs: 2 to 3 s each on 4 vCPUs, summing to 40 s.", "Its runs, timed or not, include those on the perfect crystal, and any on an element, but not those behind its hull of competing phases."]}}